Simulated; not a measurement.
{"material": "amorphous Hf₀.₈Zr₀.₂O₁.₂₂N₀.₅₂ on GaN", "family": "amorphous insulators on GaN and silicon carbide", "design": {"channel": "GaN", "host": "Hf", "guest": "Zr", "share": 0.2, "nitrogen": 0.3}, "what": "one cell of amorphous Hf₀.₈Zr₀.₂O₁.₂₂N₀.₅₂", "formula": "Hf28Zr7N18O43", "method": "Quenched from the melt with the learned potential PET-MAD, which also gave the vibrations, and relaxed with its cell in r²SCAN (our DFT code). The gap with vibrations is from one snapshot, so its difference from the gap at rest is noisy. A gap is at Γ. It passes over one filled level for every 20 anions, and up to as many empty ones that are spread over fewer than ten atoms. The optical permittivity is from r²SCAN in VASP.", "check_against_measurements": {"summary": "Barriers for holes were compared with 18 photoemission values from three groups, mostly of simple oxides on GaN. A change of insulator within one group's values was 0.63 eV off, against 1.03 eV for predicting no change, but among the metal oxides alone it was hardly better than predicting no change. Barriers for electrons failed the same check (1.6 eV off, no better than no change), and oxynitrides, the interface's own dipole and the other properties are unchecked.", "properties": {"barrier for holes": {"bar": "missed, with an error in a change of 0.63 eV, where 0.5 was allowed and predicting no change gives 1.03", "least_change_taken_as_resolved": "0.65 eV"}}, "failed": {"barrier for electrons": "an error in a change of 1.63 eV, against a bar of 0.50 and 1.60 for predicting no change"}}, "known_limit": "Against 12 measured cases on GaN and SiC, ten of this method's conduction edges were within about 0.8 eV, as often high as low. MgO's was about 3 eV too low, and that of an oxide of Al and Ti 1.5 eV too high. So a change in the barrier for electrons between insulators was no better than predicting none.", "caveats": ["By our own rule, a cell is partly crystallised if its cations' strongest Bragg peak is over half a perfect crystal's. Glassy ones have 0.15 to 0.4 of it, and some lie between.", "The hybrid's gaps of these glasses can miss those of real films by about 2 eV either way. Silica's is 9.9 eV against a measured 8.9 (Afanas'ev and Stesmans, 2000), and MgO's barriers on GaN are 2.3 eV for holes and 0.1 for electrons, against a measured 1.2 and 2.8 (Supardan and colleagues, 2019)."], "quench_ps": 14.1, "partly_crystallised": false, "density_g_cm3": 8.629, "optical_permittivity_zz": 5.146, "gap_ev": {"r2scan": 3.337, "hse06": 4.161, "dielectric_dependent_pbe0": 4.466, "dielectric_dependent_pbe0_with_vibrations": 4.376}, "cations": {"Hf": {"anions_around": 6.071, "median_bond_angstrom": 2.129}, "Zr": {"anions_around": 6.143, "median_bond_angstrom": 2.168}}, "largest_force_left_ev_angstrom": 0.237, "structure_from_learned_potential": {"lattice_angstrom": [[10.802, 0.0, 0.0], [0.0, 10.802, 0.0], [0.0, 0.0, 10.802]], "sites_fractional": [["O", 0.4148, 0.5109, 0.1447], ["Hf", 0.8108, 0.2803, 0.2476], ["O", 0.7571, 0.311, 0.0592], ["O", 0.7874, 0.8042, 0.8992], ["Hf", 0.1366, 0.254, 0.7563], ["Hf", 0.1569, 0.0192, 0.4813], ["N", 0.1813, 0.3933, 0.8955], ["N", 0.1423, 0.5024, 0.4043], ["O", 0.6338, 0.2849, 0.3483], ["O", 0.6095, 0.2636, 0.8382], ["Hf", 0.4194, 0.6316, 0.7705], ["O", 0.3383, 0.963, 0.0765], ["Zr", 0.4356, 0.3127, 0.7503], ["O", 0.5477, 0.7256, 0.8815], ["Zr", 0.8939, 0.1615, 0.5226], ["Hf", 0.2801, 0.5505, 0.278], ["Hf", 0.2445, 0.339, 0.4572], ["N", 0.3043, 0.1603, 0.8145], ["Hf", 0.1418, 0.7884, 0.7735], ["N", 0.558, 0.956, 0.7725], ["Zr", 0.1897, 0.0316, 0.9476], ["Hf", 0.718, 0.6512, 0.2866], ["O", 0.828, 0.2079, 0.7054], ["O", 0.1222, 0.8632, 0.5934], ["O", 0.9437, 0.4189, 0.1839], ["O", 0.1322, 0.2023, 0.4431], ["N", 0.1624, 0.6434, 0.1574], ["N", 0.933, 0.4283, 0.9245], ["Zr", 0.069, 0.3024, 0.0554], ["N", 0.0393, 0.917, 0.8672], ["Hf", 0.9335, 0.8071, 0.0066], ["N", 0.2103, 0.9733, 0.3024], ["N", 0.0004, 0.733, 0.3988], ["O", 0.0185, 0.6807, 0.8957], ["N", 0.9838, 0.4006, 0.682], ["O", 0.239, 0.6333, 0.8493], ["O", 0.8114, 0.9491, 0.6795], ["O", 0.2675, 0.3357, 0.6353], ["Zr", 0.462, 0.8823, 0.9495], ["Hf", 0.6477, 0.1695, 0.0136], ["Hf", 0.5493, 0.1406, 0.4408], ["Hf", 0.6664, 0.9426, 0.2112], ["N", 0.655, 0.4979, 0.1824], ["O", 0.406, 0.4592, 0.396], ["O", 0.6894, 0.534, 0.9271], ["Zr", 0.0215, 0.0164, 0.2224], ["O", 0.4351, 0.4991, 0.9105], ["Hf", 0.8762, 0.8535, 0.4811], ["Hf", 0.8156, 0.495, 0.0516], ["N", 0.0477, 0.1687, 0.9046], ["O", 0.3046, 0.683, 0.6243], ["O", 0.3772, 0.237, 0.3515], ["O", 0.751, 0.488, 0.6594], ["O", 0.1859, 0.1447, 0.1074], ["O", 0.4886, 0.2364, 0.1183], ["Hf", 0.6643, 0.1042, 0.7067], ["Hf", 0.0073, 0.5829, 0.2731], ["O", 0.0589, 0.6361, 0.6526], ["N", 0.3, 0.8928, 0.8297], ["O", 0.5434, 0.7155, 0.6455], ["Hf", 0.1611, 0.6972, 0.4951], ["O", 0.7452, 0.8347, 0.3552], ["O", 0.9626, 0.1866, 0.1819], ["O", 0.8823, 0.3006, 0.4146], ["O", 0.3334, 0.0192, 0.5355], ["O", 0.7685, 0.0858, 0.8964], ["Hf", 0.8091, 0.3762, 0.7863], ["Zr", 0.3542, 0.0941, 0.2218], ["O", 0.8703, 0.9228, 0.147], ["O", 0.0448, 0.1108, 0.6537], ["O", 0.4571, 0.4865, 0.6592], ["N", 0.9646, 0.0105, 0.4128], ["O", 0.725, 0.1199, 0.1878], ["Hf", 0.691, 0.8033, 0.7429], ["N", 0.7122, 0.0938, 0.5135], ["Hf", 0.3865, 0.0231, 0.7068], ["N", 0.5102, 0.0132, 0.3009], ["Hf", 0.2703, 0.5223, 0.0075], ["O", 0.5844, 0.9896, 0.0429], ["O", 0.6266, 0.7548, 0.1481], ["O", 0.5988, 0.6292, 0.4125], ["O", 0.2057, 0.4005, 0.1449], ["Hf", 0.5532, 0.6069, 0.042], ["Hf", 0.8953, 0.5491, 0.5673], ["Hf", 0.4504, 0.6216, 0.5043], ["Hf", 0.0605, 0.5174, 0.8133], ["N", 0.3178, 0.7103, 0.367], ["Hf", 0.9279, 0.0535, 0.8065], ["O", 0.8792, 0.6572, 0.1388], ["O", 0.1045, 0.8899, 0.0937], ["O", 0.8175, 0.7208, 0.6111], ["O", 0.386, 0.7296, 0.0568], ["Hf", 0.2558, 0.8142, 0.1855], ["O", 0.8465, 0.5462, 0.3835], ["Hf", 0.5123, 0.373, 0.243], ["N", 0.4993, 0.1838, 0.6308]]}, "structure_after_r2scan": {"lattice_angstrom": [[10.901, -0.358, 0.212], [-0.358, 10.788, -0.226], [0.212, -0.226, 10.782]], "sites_fractional": [["O", 0.4249, 0.5077, 0.1622], ["Hf", 0.8132, 0.2686, 0.2574], ["O", 0.7641, 0.2989, 0.0791], ["O", 0.7919, 0.8026, 0.885], ["Hf", 0.1553, 0.2607, 0.7791], ["Hf", 0.165, 0.0294, 0.4904], ["N", 0.1297, 0.4094, 0.9035], ["N", 0.1254, 0.5119, 0.3995], ["O", 0.6422, 0.2855, 0.3561], ["O", 0.6133, 0.2569, 0.8601], ["Hf", 0.421, 0.5826, 0.7432], ["O", 0.3377, 0.9619, 0.0766], ["Zr", 0.4501, 0.2954, 0.7783], ["O", 0.5352, 0.7079, 0.8649], ["Zr", 0.9548, 0.2291, 0.547], ["Hf", 0.2671, 0.5265, 0.265], ["Hf", 0.2153, 0.3986, 0.5244], ["N", 0.3082, 0.1535, 0.8253], ["Hf", 0.1453, 0.782, 0.7779], ["N", 0.5554, 0.949, 0.7702], ["Zr", 0.1934, 0.0254, 0.9559], ["Hf", 0.7136, 0.65, 0.2686], ["O", 0.8044, 0.2512, 0.6724], ["O", 0.1732, 0.8662, 0.6032], ["O", 0.9463, 0.4175, 0.1699], ["O", 0.1667, 0.2208, 0.4763], ["N", 0.1606, 0.6352, 0.1568], ["N", 0.8793, 0.4065, 0.8798], ["Zr", 0.0732, 0.2858, 0.0733], ["N", 0.0403, 0.91, 0.8709], ["Hf", 0.9294, 0.7998, 0.0053], ["N", 0.2063, 0.9746, 0.3107], ["N", 0.0096, 0.7363, 0.4032], ["O", 0.0287, 0.664, 0.9015], ["N", 0.0664, 0.3699, 0.6481], ["O", 0.2569, 0.6396, 0.827], ["O", 0.8135, 0.9671, 0.6815], ["O", 0.3128, 0.3775, 0.6885], ["Zr", 0.4501, 0.867, 0.9451], ["Hf", 0.649, 0.1605, 0.0227], ["Hf", 0.5352, 0.1356, 0.4469], ["Hf", 0.6509, 0.9337, 0.2074], ["N", 0.6558, 0.4959, 0.1601], ["O", 0.3781, 0.4624, 0.4017], ["O", 0.681, 0.5285, 0.92], ["Zr", 0.0272, 0.0114, 0.2329], ["O", 0.4093, 0.4892, 0.9162], ["Hf", 0.814, 0.9323, 0.4871], ["Hf", 0.8125, 0.4772, 0.0424], ["N", 0.059, 0.1606, 0.9191], ["O", 0.3026, 0.5963, 0.5875], ["O", 0.4046, 0.2344, 0.3539], ["O", 0.8451, 0.5167, 0.6691], ["O", 0.1834, 0.137, 0.1244], ["O", 0.4987, 0.2356, 0.1252], ["Hf", 0.6773, 0.1036, 0.705], ["Hf", 0.0023, 0.587, 0.2695], ["O", 0.0516, 0.652, 0.6457], ["N", 0.2979, 0.8959, 0.8359], ["O", 0.5209, 0.7058, 0.6286], ["Hf", 0.1648, 0.7057, 0.487], ["O", 0.723, 0.8331, 0.3465], ["O", 0.9632, 0.1772, 0.1956], ["O", 0.9019, 0.3158, 0.4117], ["O", 0.3499, 0.0344, 0.5281], ["O", 0.7728, 0.0956, 0.8868], ["Hf", 0.7317, 0.4072, 0.7717], ["Zr", 0.3608, 0.1008, 0.2259], ["O", 0.8725, 0.9162, 0.1458], ["O", 0.0516, 0.1111, 0.6735], ["O", 0.5531, 0.4546, 0.7109], ["N", 0.9724, 0.033, 0.429], ["O", 0.7237, 0.1071, 0.1908], ["Hf", 0.6707, 0.8039, 0.7481], ["N", 0.6931, 0.0617, 0.5046], ["Hf", 0.3886, 0.0164, 0.7052], ["N", 0.4994, 0.005, 0.2976], ["Hf", 0.2397, 0.5415, 0.9885], ["O", 0.5821, 0.9759, 0.0362], ["O", 0.6192, 0.7457, 0.1377], ["O", 0.5858, 0.5751, 0.3814], ["O", 0.2151, 0.3962, 0.1307], ["Hf", 0.5434, 0.5922, 0.0367], ["Hf", 0.8889, 0.6341, 0.535], ["Hf", 0.4442, 0.6455, 0.4639], ["Hf", 0.0092, 0.5028, 0.7855], ["N", 0.3177, 0.7165, 0.353], ["Hf", 0.9372, 0.0454, 0.8172], ["O", 0.8764, 0.6502, 0.1324], ["O", 0.1026, 0.8771, 0.0988], ["O", 0.7727, 0.7573, 0.5844], ["O", 0.3774, 0.7235, 0.0554], ["Hf", 0.2548, 0.8115, 0.1893], ["O", 0.8327, 0.5591, 0.3732], ["Hf", 0.5188, 0.3831, 0.266], ["N", 0.512, 0.1739, 0.6472]]}, "run_times": ["r²SCAN and HSE06 on the channel's crystal in our DFT code (4 atoms): 11 s on 16 vCPUs (Intel Xeon).", "melt, quench and vibrations of the glass with PET-MAD, 6 runs (96 atoms): 1,686 to 1,730 s each on 4 vCPUs (AMD EPYC).", "r²SCAN relaxation of the glass in our DFT code, 6 runs (96 atoms): 181 to 949 s each on 16 vCPUs (AMD EPYC, Intel Xeon).", "levels of the glass in our DFT code, once with HSE06 and twice with dielectric-dependent PBE0, 6 runs (96 atoms): 407 to 654 s each on 16 vCPUs (AMD EPYC, Intel Xeon).", "melt and quench of the insulator on the channel with PET-MAD, 10 runs (285 atoms): 857 to 1,638 s each on 16 vCPUs (AMD EPYC, Intel Xeon).", "r²SCAN relaxation of the stack in our DFT code, 10 runs (375 atoms): 457 to 1,540 s each on 16 vCPUs (Intel Xeon)."]}